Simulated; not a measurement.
{"formula": "NaCo2Mo2O10H3", "space_group": "C2/m", "property": "phonon spectrum", "method": {"name": "harmonic phonons by finite displacements in r²SCAN+U", "program": "Our DFT code for the forces and phonopy 4.13 for the interpolation, with our own scripts for the force constants and sums", "known_error": "In our tests of r²SCAN, 11 of 136 crystals with a measured structure had an imaginary mode, and in 7 crystals whose lowest mode was at 20i to 73i cm⁻¹, VASP's lay within 9 cm⁻¹ of it."}, "notes": ["The force constants are from frozen waves at 6 distinct wavevectors, on a superlattice that is at least 11 Å across.", "The LO–TO splitting is from Born charges and ε∞ found by perturbation theory in our DFT code with PBEsol+U, on the crystal as relaxed in PBEsol+U, with a U of 3.32 eV on Co and 4.38 eV on Mo, so the longitudinal modes and the highest frequency are less sure than the rest.", "The optical frequencies at Γ are without the shift of the longitudinal modes.", "The zone's boundary is listed only where a wave doubles the cell.", "The dispersion's lines are in the reciprocal axes of the conventional cell, and run from Γ up to the wave that doubles the primitive cell. A point with * is interpolated, which is least sure for the lowest branches, and can make a real mode imaginary. At ζ = 0 the longitudinal modes have their shift for that direction.", "A negative frequency is an imaginary one.", "Wavevectors q are in the reciprocal axes of the conventional cell.", "The remaining notes are on the crystal's structure and ground state.", "In our tests on oxides, the gap in r²SCAN with a U missed measured ones by 0.5 eV on average, and was about as often too wide as too narrow.", "r²SCAN+U can choose the wrong magnetic order, or give one to a crystal that really has none."], "caution": "Some of these results are doubtful; see the notes after them.", "structure": {"cell": {"a": 9.272, "b": 6.355, "c": 7.626, "beta": 115.71}, "sites": [["Na", "2a", 0, 0, 0], ["Co", "4f", 0.25, 0.25, 0.5], ["Mo", "4i", 0.4192, 0, 0.212], ["O", "4i", 0.1453, 0, 0.5812], ["O", "4i", 0.2617, 0, 0.9812], ["O", "4i", 0.3307, 0, 0.3832], ["O", "8j", 0.0398, 0.2742, 0.2409], ["H", "2c", 0, 0, 0.5], ["H", "4i", 0.178, 0, 0.7217]], "relaxed_in": "r²SCAN+U (U = 2.3 eV on Co and 2.7 eV on Mo)", "starting_structure": "a calculated one from the Open Quantum Materials Database"}, "values": {"has_imaginary_modes": true, "most_imaginary_frequency_cm-1": -591, "most_imaginary_at": "Γ", "highest_frequency_cm-1": 3509, "optical_frequencies_at_gamma_cm-1": [-591, 107, 110, 114, 126, 129, 136, 153, 162, 175, 184, 189, 199, 203, 206, 212, 220, 224, 235, 254, 302, 306, 334, 337, 343, 346, 358, 368, 381, 398, 400, 403, 422, 553, 638, 751, 758, 817, 818, 830, 859, 878, 929, 935, 937, 942, 1033, 1325, 1691, 3464, 3470], "highest_longitudinal_frequency_at_gamma_cm-1": 3509, "frequencies_at_zone_boundary_cm-1": {"q = (0, 0, 1/2)": [-567, 47, 60, 80, 87, 102, 112, 122, 138, 149, 151, 166, 171, 173, 183, 189, 203, 204, 205, 209, 238, 247, 258, 293, 309, 313, 341, 354, 355, 358, 383, 387, 394, 397, 417, 420, 566, 641, 748, 784, 811, 824, 847, 881, 887, 935, 937, 937, 974, 1034, 1325, 1690, 3471, 3498], "q = (1/2, 1/2, 1/2)": [-561, 76, 87, 93, 98, 102, 110, 130, 139, 143, 165, 167, 171, 179, 184, 187, 201, 201, 216, 220, 232, 239, 254, 294, 312, 326, 329, 342, 351, 360, 363, 395, 395, 399, 416, 426, 534, 642, 752, 779, 830, 849, 856, 860, 883, 926, 938, 949, 959, 1043, 1326, 1689, 3472, 3472], "q = (1, 0, 0)": [-525, 74, 86, 87, 97, 107, 110, 128, 150, 159, 160, 161, 166, 174, 187, 191, 196, 210, 217, 219, 220, 226, 262, 286, 289, 325, 342, 345, 363, 363, 369, 372, 393, 410, 427, 438, 478, 642, 774, 804, 818, 822, 830, 864, 912, 936, 936, 956, 965, 1053, 1322, 1690, 3469, 3471], "q = (1, 0, 1/2)": [-522, 91, 94, 99, 101, 112, 116, 132, 138, 138, 157, 160, 161, 177, 179, 188, 196, 200, 220, 220, 233, 252, 261, 283, 286, 323, 325, 335, 360, 365, 370, 394, 394, 418, 423, 436, 481, 645, 772, 812, 815, 817, 853, 870, 917, 931, 936, 943, 956, 1048, 1322, 1692, 3466, 3471], "q = (1/2, 1/2, 0)": [-470, 70, 71, 76, 99, 111, 126, 128, 140, 151, 160, 165, 167, 185, 186, 190, 196, 204, 221, 223, 232, 238, 243, 286, 319, 324, 340, 340, 350, 355, 360, 393, 400, 405, 406, 430, 593, 641, 754, 778, 829, 830, 854, 868, 887, 930, 936, 948, 950, 1041, 1328, 1690, 3465, 3472]}, "dispersion_cm-1": {"(ζ, 0, 0)": {"ζ = 0": [-288, 0, 0, 0, 107, 110, 114, 125, 136, 138, 153, 168, 175, 184, 189, 199, 203, 208, 212, 220, 224, 251, 287, 306, 312, 334, 343, 346, 346, 358, 368, 381, 398, 400, 416, 422, 638, 639, 751, 771, 817, 818, 859, 878, 929, 935, 937, 937, 976, 1033, 1325, 1692, 3470, 3471], "ζ = 1/2*": [-382, 46, 59, 86, 97, 107, 116, 121, 140, 152, 152, 159, 174, 180, 187, 192, 197, 204, 213, 216, 241, 243, 268, 292, 295, 328, 329, 344, 361, 363, 376, 393, 395, 402, 414, 421, 574, 643, 763, 794, 808, 821, 854, 860, 915, 933, 936, 948, 972, 1044, 1324, 1691, 3463, 3476], "ζ = 1": [-525, 74, 86, 87, 97, 107, 110, 128, 150, 159, 160, 161, 166, 174, 187, 191, 196, 210, 217, 219, 220, 226, 262, 286, 289, 325, 342, 345, 363, 363, 369, 372, 393, 410, 427, 438, 478, 642, 774, 804, 818, 822, 830, 864, 912, 936, 936, 956, 965, 1053, 1322, 1690, 3469, 3471]}, "(0, ζ, 0)": {"ζ = 0": [-591, 0, 0, 0, 107, 110, 115, 126, 129, 136, 154, 162, 175, 183, 199, 203, 204, 206, 215, 224, 225, 235, 254, 302, 306, 334, 337, 343, 346, 364, 380, 381, 398, 403, 415, 422, 553, 638, 751, 758, 817, 830, 859, 873, 878, 929, 935, 942, 953, 1033, 1330, 1691, 3464, 3470], "ζ = 1/2*": [-542, 42, 76, 91, 95, 108, 112, 134, 150, 151, 152, 154, 169, 184, 185, 193, 197, 205, 212, 231, 235, 239, 245, 291, 319, 334, 339, 340, 350, 355, 357, 388, 395, 403, 408, 435, 543, 641, 759, 770, 829, 843, 844, 866, 887, 931, 941, 950, 950, 1043, 1328, 1689, 3468, 3471], "ζ = 1": [-525, 74, 86, 87, 97, 107, 110, 128, 150, 159, 160, 161, 166, 174, 187, 191, 196, 210, 217, 219, 220, 226, 262, 286, 289, 325, 342, 345, 363, 363, 369, 372, 393, 410, 427, 438, 478, 642, 774, 804, 818, 822, 830, 864, 912, 936, 936, 956, 965, 1053, 1322, 1690, 3469, 3471]}, "(0, 0, ζ)": {"ζ = 0": [-540, 0, 0, 0, 107, 110, 114, 125, 136, 144, 153, 162, 175, 185, 189, 199, 203, 212, 214, 220, 224, 235, 255, 306, 310, 334, 337, 343, 346, 358, 368, 381, 398, 400, 418, 422, 578, 638, 751, 781, 817, 818, 859, 870, 883, 929, 935, 937, 973, 1033, 1325, 1691, 3470, 3509], "ζ = 1/4*": [-553, 29, 37, 56, 94, 112, 115, 123, 130, 148, 160, 162, 174, 177, 186, 192, 203, 207, 210, 211, 236, 237, 255, 300, 310, 321, 341, 346, 355, 358, 376, 383, 396, 398, 419, 420, 572, 640, 750, 782, 813, 822, 851, 879, 883, 933, 935, 937, 974, 1034, 1325, 1691, 3470, 3504], "ζ = 1/2": [-567, 47, 60, 80, 87, 102, 112, 122, 138, 149, 151, 166, 171, 173, 183, 189, 203, 204, 205, 209, 238, 247, 258, 293, 309, 313, 341, 354, 355, 358, 383, 387, 394, 397, 417, 420, 566, 641, 748, 784, 811, 824, 847, 881, 887, 935, 937, 937, 974, 1034, 1325, 1690, 3471, 3498]}}, "density_of_states": {"bin_width_cm-1": 200, "percent_of_modes": [29, 30, 7, 5, 17, 2, 2, 0, 2, 0, 0, 0, 0, 0, 0, 0, 0, 4], "percent_imaginary": 1.9}, "mean_frequency_cm-1": null, "zero_point_energy_meV_per_atom": null, "vibrational_entropy_J_per_K_mol_atoms": null, "isochoric_heat_capacity_J_per_K_mol_atoms": null}, "ground_state": {"method": "r²SCAN+U", "program": "our DFT code", "energy_above_hull_meV_per_atom": 0, "magnetic_order": "antiferromagnetic"}, "notes_on_the_results": {"notes": ["There are imaginary modes at 6 of the 6 wavevectors that were calculated. The lowest calculated mode is 591i cm⁻¹ at Γ. It has 71% of its kinetic energy on H, 15% on O and 13% on Co. H moves furthest. So the crystal would distort at 0 K, unless zero-point motion prevents it. Heat can make such a structure stable, which harmonic phonons can't show.", "The sums over the modes don't count as values, since they need every mode to be real. With every imaginary mode, which is 1.9% of all, taken as a real one of the same size, the sums over the zone give a mean frequency of 566 cm⁻¹, a zero-point energy of 105.3 meV per atom, and at 298 K an entropy of 17.9 and a heat capacity of 16.6 J/(K·mol of atoms). The lowest gap in the spectrum runs from 438 to 478 cm⁻¹.", "The forces are those of its calculated antiferromagnetic order at 0 K."]}, "run_times": {"this_property": ["Our DFT code, r²SCAN+U single point, 152 runs (spin-polarised): from 23 s (36 atoms, 48 k-points) to 1.9 min (72 atoms, 24 k-points) on 16 vCPUs, summing to 2.4 h.", "Our DFT code, PBEsol+U single point, 2 runs (36 atoms, 24 k-points, spin-polarised): 23 to 24 s each on 4 vCPUs (AMD EPYC).", "Our DFT code, PBEsol+U single point (36 atoms, 100 k-points, spin-polarised): 25 s on 16 vCPUs (AMD EPYC).", "Our DFT code, PBEsol+U search for the lowest filling of the orbitals (36 atoms, 8 k-points, spin-polarised, light settings): 1.9 min on 4 vCPUs (AMD EPYC).", "Our DFT code, PBEsol+U relaxation (36 atoms, 24 k-points, spin-polarised, 7 steps): 27 s on 16 vCPUs (AMD EPYC).", "Our DFT code, PBEsol+U single point with band energies, 4 runs (36 atoms, 100 k-points, spin-polarised): from 20 s (bands at 10 k-points) to 38 s (bands at 71 k-points) on 16 vCPUs (AMD EPYC), summing to 1.8 min.", "Our DFT code, PBEsol+U DFPT permittivity and Born charges with their ground state (36 atoms, 36 k-points, further k-points of its own for the field's response, spin-polarised): 2.7 min on 16 vCPUs (AMD EPYC).", "phonopy, phonon spectrum and thermal properties from given force constants (18 atoms): 5 s on 4 vCPUs (AMD EPYC).", "phonopy, phonon density of states from given force constants (18 atoms): 3 s on 4 vCPUs (AMD EPYC).", "phonopy, phonon dispersion from given force constants (18 atoms): 2 s on 4 vCPUs (AMD EPYC).", "Together these used 39 vCPU-hours."]}}